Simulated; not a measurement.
{"formula": "Ba4IrAg2", "space_group": "C2/m", "property": "Mössbauer parameters", "of": {"nucleus": "193Ir"}, "method": {"name": "r²SCAN", "program": "dft", "known_error": "These runs use's own PAW data, which differ from the ground state's."}, "notes": ["Spin–orbit coupling is left out, which can move the gradients at and beside Ir. In our tests it moved some heavy elements' by next to nothing, and Bi's in Bi₂Se₃ by over half."], "values": {"sites": {"Ir": {"isomer_shift_mm_per_s": 3.19, "quadrupole_splitting_mm_per_s": -1.24, "Vzz_1e21_V_per_m2": -7.57, "asymmetry": 0.61, "Vzz_axis": "at 89° to its shortest bond (to Ba)"}}}, "structure": {"cell": {"a": 16.833, "b": 4.708, "c": 7.007, "beta": 101.44}, "sites": [["Ba", "4i", 0.1466, 0, 0.8165], ["Ba", "4i", 0.4202, 0, 0.7436], ["Ir", "2a", 0, 0, 0], ["Ag", "4i", 0.2402, 0, 0.3803]], "relaxed_in": "r²SCAN", "starting_structure": "a calculated one from the Alexandria database"}, "ground_state": {"method": "r²SCAN", "program": "dft", "energy_above_hull_meV_per_atom": 43, "magnetic_order": "none"}, "notes_on_the_results": {"notes": ["The parameters are for atoms at rest. Velocities are for the γ ray of 73 keV. The splitting has the sign of eQVzz, for the ground level's tabulated quadrupole moment Q of +751 mb (Stone, IAEA, INDC(NDS)-0833, 2021).", "By Löwdin's projections in the DFT code, Ir's d orbitals hold 8.35 electrons, and dxy + dx²−y² − (dxz + dyz)/2 − dz² is −0.06, with z along the axis of Vzz. These counts move charge from anions to cations, so they compare only between sites with like neighbours, and to about 0.03 electron. A positive imbalance makes Vzz more positive, but uneven p orbitals, which aren't counted, often outweigh it.", "The isomer shift is against Ir metal, from the density at the nucleus by a straight line that is fitted to the measured shifts of 7 sites. So few sites make the known error itself unsure, and five of them are complex ions, which we calculated in salts of our own choice."]}, "run_times": {"this_property": ["r²SCAN single point with electric field gradients (7 atoms, 1,600 k-points): 59 s on 16 vCPUs (Intel Xeon).", "r²SCAN single point with electric field gradients on a coarser k-mesh as a check (7 atoms, 756 k-points): 70 s on 4 vCPUs (Intel Xeon).", "r²SCAN single point (7 atoms, 360 k-points): 17 s on 16 vCPUs (AMD EPYC).", "Together these used 25 vCPU-minutes."]}}